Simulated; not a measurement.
{"formula": "LaMg9Al2", "space_group": "I4_1/amd", "property": "relaxed structure and formation energy", "method": {"name": "r²SCAN", "program": "dft", "known_error": "On alloys and other crystals with few anions or none in our tests, it missed measured formation enthalpies by 0.05 eV per atom and volumes by 1.5% on average. Its competing phases and elements may have used any of our builds. Put on one zero, their energies agreed within 0.13 meV per atom in nine of ten, but about one magnetic run in fifty ended in another state."}, "notes": ["A learned potential took the relaxation's first steps, and DFT finished it. No distortion of lower symmetry was looked for, except any that an order of spins or orbitals brings, so the crystal may be unstable against one.", "The hull is built from a list of measured and predicted phases of these elements, in the same method. Most of those were relaxed by a learned potential and then loosely by DFT, which in a few left the potential's cell as it was.", "The states at the Fermi level are averaged over about 0.1 eV.", "A label such as Mg1 counts that element's sites, in the structure's order.", "The formation energy is relative to double hcp La, hcp Mg and fcc Al.", "Our list of phases has no other structure of this formula, so none was compared."], "values": {"formation_energy_eV_per_atom": -0.074, "energy_above_hull_meV_per_atom": 61, "cohesive_energy_eV_per_atom": 2.28, "band_gap_eV": 0.0, "states_at_fermi_level_per_eV_per_atom": 0.52, "unenhanced_sommerfeld_coefficient_mJ_per_K2_per_mol_of_atoms": 1.23, "density_g_per_cm3": 2.47, "volume_Å3_per_atom": 23.08, "magnetic_order": "none", "dimensions_of_bonding": 3, "is_polar": false, "nearest_neighbours_Å": {"Mg–Al": 2.9, "La–Mg": 3.67}, "neighbours": {"La": "18 Mg (8 at 3.67, 2 at 3.85 and 8 at 3.90 Å) and 4 Al at 4.16 Å", "Mg1": "4 Al at 3.15 Å, 8 Mg at 3.19 Å and 2 La at 3.85 Å", "Mg2": "2 Al at 2.90 and 2.92 Å, 8 Mg at 2.93 to 3.27 Å and 2 La at 3.67 and 3.90 Å", "Al": "10 Mg (4 at 2.90, 4 at 2.92 and 2 at 3.15 Å) and 2 La at 4.16 Å"}, "lowest_mixture_of_other_formulas": [{"formula": "Mg", "share_of_atoms": 0.75}, {"formula": "LaAl2", "space_group": "Fd-3m", "share_of_atoms": 0.25, "formation_energy_eV_per_atom": -0.541, "structure_is_from": "the Materials Project"}], "energy_above_that_mixture_meV_per_atom": 61}, "structure": {"origin_choice": 2, "cell": {"a": 11.997, "c": 7.695}, "sites": [["La", "4a", 0, 0.75, 0.125], ["Mg", "4b", 0, 0.25, 0.375], ["Mg", "32i", 0.1223, 0.0494, 0.1811], ["Al", "8d", 0, 0, 0.5]], "relaxed_in": "r²SCAN", "before_relaxation": {"source": "a calculated one from the Alexandria database", "space_group": "I4_1/amd", "origin_choice": 2, "cell": {"a": 12.028, "c": 7.728}, "sites": [["La", "4a", 0, 0.75, 0.125], ["Mg", "4b", 0, 0.25, 0.375], ["Mg", "32i", 0.1217, 0.0498, 0.1801], ["Al", "8d", 0, 0, 0.5]]}}, "notes_on_the_results": {"notes": ["No lower state came from starting with parallel or opposed spins."]}, "run_times": {"relaxation_and_ground_state": ["The learned potential PET-MAD, first guess at the structure, which DFT may not use (24 atoms): 15 s on 4 vCPUs (AMD EPYC).", "r²SCAN single point, 2 runs (24 atoms): 31 s (3×3×3 k-mesh, spin-polarised) and 33 s (81 k-points, light settings) on 4 vCPUs (Intel Xeon).", "r²SCAN single point, 6 runs: from 13 s (24 atoms, 81 k-points, spin-polarised, light settings) to 58 s (48 atoms, 108 k-points, spin-polarised, light settings) on 16 vCPUs, summing to 2.5 min.", "r²SCAN relaxation, 2 runs (24 atoms): 16 s (160 k-points, 4 steps) and 24 s (96 k-points, 5 steps) on 16 vCPUs (Intel Xeon).", "r²SCAN single point with band energies (24 atoms, 96 k-points, bands at 51 k-points): 16 s on 16 vCPUs (Intel Xeon).", "Together these used 60 vCPU-minutes."]}}